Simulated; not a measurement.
{"formula": "MgSb2O4", "space_group": "P4_2/mbc", "property": "lattice thermal conductivity", "of": {"temperature_K": 300}, "method": {"name": "the phonons' Boltzmann equation with three-phonon, four-phonon and isotope scattering, and wave-like tunnelling between branches, on forces from r²SCAN", "program": "The DFT code, phono3py 4.13 and FourPhonon 1.3, with our own scripts for the force constants", "known_error": "In our test of r²SCAN near 300 K on 44 crystals that are bonded in three dimensions, it lay typically 13% above single crystals' measured values and 50% above polycrystals', and one in ten was off by a factor of 2."}, "notes": ["The crystal is taken as perfectly ordered, and any mixing of its elements on one kind of site, as in a solid solution, would usually lower the conductivity, and greatly if their masses differ widely.", "The conductivity is a mean over directions, for the perfect lattice as it is at 0 K, whether or not that survives to this temperature.", "The force constants were fitted to the forces in 50 randomly displaced supercells, with Born charges found by perturbation theory with r²SCAN.", "The strongest bonds set the cubic forces' share, which says little of a loosely held atom.", "The carriers' medians are weighted by the heat that each mode carries, and that of the free path needn't be the product of the other two. These medians follow whichever modes still carry the heat, so more scattering can raise them.", "Branches are counted from the lowest at each wavevector.", "The phonons' mesh has 225 wavevectors, and a listed mode's share of the heat is that of all its equivalent wavevectors together. The modes nearest Γ also stand for the longer waves that the mesh misses, so their shares, and those of the lowest frequencies, depend on the mesh.", "Tunnelling between branches is in the conductivity, and is left out of the shares of the heat and of the medians.", "The grains' walls are taken to scatter every phonon. The values by axis within one grain have the bulk crystal's tunnelling.", "An element's sites are numbered in the order in which the structure lists them.", "Wavevectors q are in the reciprocal axes of the conventional cell.", "The values leave out spin–orbit coupling.", "The remaining notes are on the crystal's structure and ground state.", "The gap in r²SCAN is typically 20 to 30% too narrow, by our tests."], "values": {"conductivity_W_per_m_K": 4.6, "conductivity_by_axis_W_per_m_K": {"a": 3.7, "b": 3.7, "c": 6.4}, "isotopically_pure_conductivity_W_per_m_K": 4.7, "conductivity_in_100_nm_grains_W_per_m_K": 3.2, "conductivity_by_axis_within_one_100_nm_grain_W_per_m_K": {"a": 2.6, "b": 2.6, "c": 4.5}, "frequency_below_which_heat_is_carried_in_100_nm_grains_cm-1": {"50%": 61, "90%": 337}, "percent_of_heat_by_the_lowest_three_branches_in_100_nm_grains": 48, "lattice_thermal_diffusivity_mm2_per_s": 2.2, "isochoric_heat_capacity_MJ_per_m3_K": 2.1, "heat_carriers": {"median_free_path_nm": 33, "median_speed_km_per_s": 2.3, "median_lifetime_ps": 14, "percent_of_heat_capacity_that_carries_half_the_heat": 1.2}, "frequency_below_which_heat_is_carried_cm-1": {"50%": 41, "90%": 283}, "percent_of_heat_by_frequency_cm-1": {"0 to 50": 58, "50 to 100": 16, "100 to 150": 5, "150 to 200": 4, "200 to 250": 6, "250 to 300": 3, "300 to 350": 3, "350 to 400": 2, "over 400": 3}, "percent_of_heat_by_branch": {"1": 23, "2": 18, "3": 22, "4": 2, "5": 1, "6": 1, "7 to 84": 33}, "modes_that_carry_the_most_heat": [{"branch": 3, "at": "q = (0, 0, 1/9)", "equivalent_wavevectors": 2, "frequency_cm-1": 32, "speed_km_per_s": 4.8, "lifetime_ps": 96, "percent_of_heat": 6.3}, {"branch": 3, "at": "q = (1/5, 0, 0)", "equivalent_wavevectors": 4, "frequency_cm-1": 28, "speed_km_per_s": 3.5, "lifetime_ps": 48, "percent_of_heat": 4.8}, {"branch": 3, "at": "q = (1/5, 0, 1/9)", "equivalent_wavevectors": 8, "frequency_cm-1": 40, "speed_km_per_s": 3.6, "lifetime_ps": 28, "percent_of_heat": 4.6}, {"branch": 1, "at": "q = (1/5, 0, 1/9)", "equivalent_wavevectors": 8, "frequency_cm-1": 24, "speed_km_per_s": 2.4, "lifetime_ps": 45, "percent_of_heat": 3.2}, {"branch": 1, "at": "q = (2/5, 1/5, 1/9)", "equivalent_wavevectors": 16, "frequency_cm-1": 33, "speed_km_per_s": 3.0, "lifetime_ps": 19, "percent_of_heat": 3.2}, {"branch": 1, "at": "q = (1/5, 0, 0)", "equivalent_wavevectors": 4, "frequency_cm-1": 19, "speed_km_per_s": 2.3, "lifetime_ps": 65, "percent_of_heat": 2.8}, {"branch": 2, "at": "q = (1/5, 0, 0)", "equivalent_wavevectors": 4, "frequency_cm-1": 24, "speed_km_per_s": 2.9, "lifetime_ps": 38, "percent_of_heat": 2.6}, {"branch": 2, "at": "q = (1/5, 1/5, 1/9)", "equivalent_wavevectors": 8, "frequency_cm-1": 35, "speed_km_per_s": 2.6, "lifetime_ps": 33, "percent_of_heat": 2.6}], "heat_capacity_weighted_anharmonic_linewidth_percent_of_frequency": 1.7, "cubic_forces_at_classical_thermal_displacements_percent_of_harmonic": 16, "four_phonon_percent_of_heat_carrying_phonons_scattering": 14, "tunnelling_percent_of_conductivity": 6}, "structure": {"cell": {"a": 8.506, "c": 5.957}, "sites": [["Mg", "4d", 0, 0.5, 0.25], ["Sb", "8h", 0.1651, 0.1751, 0], ["O", "8g", 0.1773, 0.6773, 0.25], ["O", "8h", 0.1341, 0.4002, 0]], "relaxed_in": "r²SCAN", "starting_structure": "a calculated one from the Materials Project"}, "ground_state": {"method": "r²SCAN", "program": "dft", "energy_above_hull_meV_per_atom": 0, "magnetic_order": "none"}, "notes_on_the_results": {"notes": ["The conductivity would be 18% higher without four-phonon scattering, and 1% lower in the relaxation-time approximation.", "Our own correction for the longest sound waves, which phono3py's mesh samples poorly, gives 13% of the conductivity.", "Tunnelling isn't calculated again for the mean values without four-phonon scattering, with one isotope of each element and in grains, but is held at 0.30 W/(m K).", "By the fitted force constants, the lowest optical mode at Γ is 57 cm⁻¹, moving the atoms mostly along c, with 89% of its kinetic energy on Sb and 11% on O (10% on O1); and the lowest mode of the waves that double the cell, at M, is 27 cm⁻¹, moving the atoms mostly perpendicular to c, with 70% of its kinetic energy on Sb, 19% on O (11% on O2) and 11% on Mg. Under 40 cm⁻¹ the fit can be off by tens of cm⁻¹, and can hide a weak instability.", "A separate calculation of its harmonic spectrum, by frozen waves, found no imaginary mode at its own wavevectors."]}, "run_times": {"this_property": ["Drawing of randomly displaced supercells: 3 s on 4 vCPUs (AMD EPYC).", "r²SCAN single point, 50 runs: from 11 s (112 atoms, 2 k-points) to 50 s (140 atoms, 4 k-points) on 16 vCPUs (AMD EPYC), summing to 18 min.", "r²SCAN single point, 4 runs (84 atoms, 2 k-points): 25 to 33 s each on 4 vCPUs (AMD EPYC), summing to 1.9 min.", "r²SCAN DFPT permittivity and Born charges with their ground state (28 atoms, 54 k-points, further k-points of its own for the field's response): 85 s on 4 vCPUs (Intel Xeon 6975P-C).", "phono3py and FourPhonon, phonon Boltzmann transport with three-phonon scattering and randomly sampled four-phonon processes, after a fit of force constants to given forces (28 atoms, 225 three-phonon q-points): 4.1 min on 16 vCPUs (AMD EPYC).", "Together these used 6.0 vCPU-hours."]}}